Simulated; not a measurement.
{"formula": "Mg2MnO4", "space_group": "P4_122", "property": "band gap and magnetic moments under pressure", "method": {"name": "r²SCAN+U (U = 1.7 eV on Mn), from cells of slightly less and more volume with the shape and atoms relaxed, at 0 K", "program": "dft", "known_error": "In our tests of r²SCAN on nine mostly stiff crystals without moments, the gap's dE/d ln V was on average 1.0 eV from the measured one and its dE/dP 7 meV per GPa, though a soft crystal's error per GPa can be many times that, and those tests say nothing of a magnet's slopes."}, "notes": ["The remaining notes are on the crystal's structure and ground state.", "In our tests on oxides, the gap in r²SCAN with a U missed measured ones by 0.5 eV on average, and was about as often too wide as too narrow.", "r²SCAN+U can choose the wrong magnetic order, or give one to a crystal that really has none."], "caution": "The crystal's structure or ground state is in some doubt; see the notes after the results.", "values": {"gap_slope_with_pressure_meV_per_GPa": 24.0, "gap_slope_with_log_volume_eV": -3.98, "least_direct_gap_slope_with_log_volume_eV": -3.74, "log_moment_slope_with_log_volume": 0.38, "hydrostatic_bulk_modulus_GPa": 166}, "structure": {"cell": {"a": 5.904, "c": 8.231}, "sites": [["Mg", "4a", 0, 0.2527, 0], ["Mg", "4c", 0.2496, 0.2496, 0.375], ["Mn", "4b", 0.5, 0.2506, 0], ["O", "8d", 0.0334, 0.2684, 0.7495], ["O", "8d", 0.2657, 0.4827, 0.9817]], "relaxed_in": "r²SCAN+U (U = 1.7 eV on Mn)", "starting_structure": "a guess, made by putting other elements into another crystal's structure, and relaxing or resizing it with learned potentials"}, "ground_state": {"method": "r²SCAN+U", "program": "dft", "energy_above_hull_meV_per_atom": 0, "band_gap_eV": 2.73, "magnetic_order": "ferromagnetic", "kind_of_order_is_decided_in_this_method": false}, "notes_on_the_results": {"notes": ["With 2% less and more volume (steps of 0.02 in ln V), and the shape and atoms relaxed, in the same magnetic order, the pressure changes by +3.46 and −3.18 GPa, which is a bulk modulus of 166 GPa. Each 1% of volume changes a by 0.32% and c by 0.37%.", "The r²SCAN+U gap changes by +80 meV when squeezed and by −80 meV when stretched, so dE/d ln V is −3.98 eV and dE/dP is 24.0 meV per GPa.", "The least direct gap changes by +74 meV when squeezed and by −75 meV when stretched, so its dE/d ln V is −3.74 eV and its dE/dP is 22.5 meV per GPa.", "The integral of the spin density's size, which is 0.48 μB per atom, changes by −0.73% when squeezed and by +0.78% when stretched, so d ln m/d ln V is 0.38. The net moment doesn't change.", "The remaining notes are on the crystal's structure and ground state.", "The magnetic order is undecided, since the lowest states are too close to rank with confidence.", "The gap depends on the order: in r²SCAN+U and on the same k-points, another state, with opposed spins and no net moment, has a gap that is 0.23 eV wider."]}, "run_times": {"this_property": ["r²SCAN+U relaxation in a fixed cell, 5 runs (28 atoms, 150 k-points, spin-polarised): from 25 s (1 step) to 67 s (5 steps) on 16 vCPUs (AMD EPYC), summing to 3.6 min.", "r²SCAN+U single point with band energies, 3 runs (28 atoms, 150 k-points, spin-polarised): from 26 s (bands at 20 k-points) to 28 s (bands at 19 k-points) on 16 vCPUs (AMD EPYC), summing to 82 s.", "Together these used 80 vCPU-minutes."]}}